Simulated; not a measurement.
{"material": "amorphous SiO₂/largely crystalline HfO₂ with an oxide layer of 50% B and 50% Dy", "family": "dipole layers between amorphous silica and largely crystalline hafnia", "design": {"dopant": "B", "codopant": "Dy", "share": 50}, "added_cations_1e14_per_cm2": {"B": 3.63, "Dy": 3.63}, "method": "Learned potentials made this structure. NEP89 quenched the two films, and PET-MAD relaxed them, and then, with every mass set to 25 u, melted the middle of the stack at 5000 K, held it at 3200 K for 4.5 ps, cooled it to 1400 K in 9 ps and then to 100 K, and relaxed it. r²SCAN in our DFT code at 500 eV (PAW, Γ point, dipole correction) then relaxed it for up to 12 steps, towards 0.12 eV/Å. Atoms tagged 0 stayed where the potentials put them, and those tagged 2 moved as one body. The undoped stacks' and crystalline oxides' values were calculated beforehand in our DFT code, with the same PAW files. A threshold shift is the vacuum step of a blank, which is the same stack with a layer of HfO₂, less this stack's. The learned potential is poor for open 4f shells, so it melted Y in place of Dy, and only the DFT relaxation tells the two apart. There Dy is trivalent, with its 4f electrons held in the core, so their levels are left out of the gap.", "check_against_measurements": "This method missed its check: for six elements, differences between mean shifts were 0.32 V off, where 0.25 was allowed and predicting no change gives 0.44. That supports a large change's direction, and not its size. The other quantities are unchecked. No measured shift was compared for B. Measured with Dy alone, in other stacks: about −0.25 V from a 1 nm cap, of which an unknown share reached the interface (Van Elshocht et al., Journal of Vacuum Science and Technology B 27, 209, 2009).", "limits": "There is no silicon channel, gate metal or fixed charge, and the layer was put at the interface by hand. The potentials have no explicit long-range electrostatics. PET-MAD's energies favour large dipoles more than r²SCAN's do, so it probably exaggerates differences between layers. The slab's free faces can set its gap. The melt's height is fixed by an assumed volume for each oxide, which the added thickness mostly repeats.", "note": "This is one small glass. Its step scatters from glass to glass by 0.6 to 1.2 V, depending on the layer, so only the mean of many is a prediction. A state's shares are as our DFT code divides it among the atoms, and another division would give other shares.", "caution": "Some of these results are doubtful; see the notes after them.", "zero_of_the_shifts": "The blank only adds HfO₂ to HfO₂, which should shift nothing, yet its vacuum step lies 0.26 ± 0.05 V from that of the stack with no layer, for an unknown cause. So the zero of these shifts is unsure by about that much, and those from the blank were mostly more negative than the measured ones.", "threshold_shift_of_all_cells_V": {"mean": -0.361, "standard_error": 0.077, "cells": 128, "mean_from_the_stack_with_no_layer": -0.097}, "r2SCAN": {"vacuum_step_hafnia_less_silica_eV": -1.341, "slab_gap_eV": 4.128, "highest_filled_state_shares": {"O": 0.94, "Si": 0.0, "Hf": 0.06, "B": 0.0, "Dy": 0.0}, "lowest_empty_state_shares": {"O": 0.46, "Si": 0.0, "Hf": 0.46, "B": 0.01, "Dy": 0.07}, "threshold_shift_V": 0.251, "largest_force_left_eV_per_angstrom": 0.096, "dopants": {"B": {"effective_coordination_number": 3.22, "oxygen_bond_angstrom": 1.405, "share_of_its_oxygens_on_Si": 0.08, "share_of_its_oxygens_on_Hf": 0.85}, "Dy": {"effective_coordination_number": 5.56, "oxygen_bond_angstrom": 2.288, "share_of_its_oxygens_on_Si": 0.17, "share_of_its_oxygens_on_Hf": 0.78}}, "Si_O_Si_bridges": 45, "oxygens_on_one_Si": 6, "O_O_bonds": 0}, "structure_from_the_learned_potentials": {"cell_angstrom": [10.5, 10.5, 29.0], "elements": "O O O Si O O Si Si O O O O O O Si O O Si Si O O O Si O O Si Si Si Si O O O Si Si O O O O O O O O O Si O Si O O O O O O Si Si Si O Si O Si O Si O O Si O Si Si O O O O O O O Hf Hf O O O Hf O O O Hf O Hf Hf O O O O Hf O Hf O O Hf O Hf O Hf O O Hf O Hf O O O O O O Hf O O O O Hf Hf Hf O O O O O Hf O Hf O O O Hf Hf Hf O O Hf O Hf O O O O O B Dy Dy O O O B O Dy O B O O Dy B O O O O O", "tags": "01010100010011000111100111110000001010000111001100110011100000001111001121211112211112222111111121111222212212222111221122211112121121122122112111111111111111111111", "positions_angstrom": [[1.491, 1.993, 8.809], [2.758, 3.834, 10.528], [9.067, 2.102, 5.304], [6.467, 9.296, 10.71], [9.126, 8.83, 7.461], [3.662, 7.808, 13.183], [10.117, 4.784, 8.185], [3.852, 3.66, 6.472], [1.049, 8.034, 7.528], [5.187, 8.868, 9.86], [8.272, 7.332, 5.461], [5.706, 0.946, 8.03], [7.244, 2.069, 9.89], [0.315, 10.184, 8.814], [5.2, 6.271, 7.087], [8.322, 10.027, 5.266], [3.523, 3.583, 8.033], [0.541, 1.006, 9.664], [2.396, 3.555, 12.107], [0.756, 3.616, 12.125], [9.156, 8.02, 12.612], [2.605, 4.09, 5.56], [10.39, 8.672, 8.464], [1.324, 0.64, 11.038], [10.377, 6.017, 11.825], [8.449, 2.247, 10.987], [7.557, 7.568, 12.793], [10.155, 4.515, 11.317], [1.323, 4.971, 5.935], [8.034, 4.657, 5.657], [4.728, 7.453, 6.081], [4.507, 6.543, 8.534], [7.152, 0.854, 8.782], [3.943, 8.838, 6.377], [3.033, 7.686, 10.445], [4.949, 4.838, 6.383], [10.358, 4.648, 9.729], [9.481, 3.463, 7.481], [6.614, 1.457, 5.585], [8.233, 0.871, 7.563], [0.058, 4.29, 5.195], [7.438, 9.991, 9.604], [8.98, 0.147, 14.882], [4.054, 7.966, 9.202], [1.112, 4.947, 7.563], [1.286, 8.006, 5.915], [9.714, 1.756, 10.107], [3.654, 1.485, 10.0], [4.82, 10.1, 5.95], [6.773, 6.34, 7.348], [5.886, 1.239, 14.528], [10.171, 7.935, 9.94], [9.26, 3.594, 5.864], [5.319, 1.043, 6.44], [2.876, 2.764, 9.274], [3.372, 9.945, 11.868], [2.914, 0.875, 11.324], [9.29, 6.03, 7.546], [9.034, 8.709, 5.837], [0.013, 8.662, 5.187], [8.076, 6.075, 6.464], [2.578, 8.879, 5.527], [1.52, 6.485, 5.438], [8.101, 0.973, 5.94], [7.03, 7.899, 11.294], [2.842, 8.398, 11.917], [10.352, 7.608, 11.551], [1.206, 8.32, 12.141], [3.565, 8.89, 7.956], [4.25, 2.17, 6.044], [6.24, 10.296, 11.934], [8.352, 1.431, 12.364], [6.93, 5.38, 23.106], [1.018, 8.717, 15.614], [4.218, 5.617, 23.206], [4.251, 0.378, 19.233], [7.111, 5.023, 17.358], [6.794, 9.639, 16.153], [0.18, 7.275, 20.067], [4.335, 1.714, 23.246], [8.242, 0.265, 23.248], [1.779, 2.47, 14.996], [7.08, 3.725, 19.854], [5.448, 6.092, 17.094], [2.946, 2.049, 12.456], [7.0, 7.307, 22.42], [1.436, 3.573, 21.637], [5.296, 7.33, 23.639], [0.016, 3.497, 23.226], [4.886, 4.83, 15.788], [4.206, 5.327, 18.642], [1.934, 4.77, 15.202], [2.597, 6.766, 19.905], [0.378, 1.38, 18.786], [8.221, 1.448, 20.958], [4.301, 10.1, 17.433], [9.592, 9.087, 23.041], [2.902, 0.36, 15.119], [3.406, 3.392, 18.194], [9.488, 8.632, 17.971], [7.342, 1.916, 19.114], [8.058, 8.065, 23.813], [8.345, 6.19, 21.275], [9.208, 5.117, 22.8], [5.725, 1.964, 21.813], [7.276, 0.296, 13.572], [2.749, 2.123, 22.164], [4.928, 5.404, 21.391], [1.128, 10.192, 19.718], [2.364, 5.029, 22.643], [3.013, 0.006, 23.405], [8.517, 9.02, 21.331], [6.42, 3.885, 21.658], [3.655, 7.471, 17.905], [3.543, 9.954, 20.928], [10.182, 3.25, 18.609], [10.291, 6.777, 23.286], [4.208, 8.944, 22.876], [10.171, 7.259, 15.976], [8.69, 10.29, 16.903], [4.665, 3.664, 23.72], [5.526, 0.024, 23.366], [8.053, 3.304, 22.704], [6.24, 0.283, 19.707], [2.117, 4.009, 19.758], [8.781, 7.658, 19.694], [7.022, 6.948, 18.706], [9.419, 1.809, 22.583], [5.163, 2.145, 18.409], [0.24, 0.359, 23.193], [0.224, 0.626, 16.893], [5.51, 0.984, 16.423], [6.862, 0.124, 21.74], [0.479, 5.006, 18.873], [1.921, 4.241, 17.172], [2.911, 7.357, 23.102], [1.722, 0.227, 21.672], [7.344, 1.442, 17.085], [1.328, 6.834, 21.894], [5.833, 8.778, 21.473], [0.406, 1.829, 21.021], [0.113, 5.048, 21.12], [0.87, 8.803, 22.009], [3.791, 2.26, 16.284], [7.714, 5.805, 18.262], [3.358, 8.547, 15.536], [1.404, 8.339, 18.64], [2.98, 4.557, 13.251], [2.632, 1.635, 18.879], [8.992, 0.682, 18.735], [6.951, 8.363, 15.426], [8.22, 7.748, 15.771], [4.809, 5.944, 13.9], [9.012, 5.763, 18.678], [2.853, 1.72, 15.427], [0.214, 5.64, 14.968], [2.953, 6.444, 15.315], [0.649, 0.418, 14.812], [3.483, 6.516, 18.902], [8.71, 3.799, 11.45], [7.031, 8.706, 13.924], [6.906, 6.201, 13.263], [0.714, 6.549, 17.515], [5.668, 7.551, 15.615]]}, "structure_after_r2SCAN": {"cell_angstrom": [10.5, 10.5, 29.0], "elements": "O O O Si O O Si Si O O O O O O Si O O Si Si O O O Si O O Si Si Si Si O O O Si Si O O O O O O O O O Si O Si O O O O O O Si Si Si O Si O Si O Si O O Si O Si Si O O O O O O O Hf Hf O O O Hf O O O Hf O Hf Hf O O O O Hf O Hf O O Hf O Hf O Hf O O Hf O Hf O O O O O O Hf O O O O Hf Hf Hf O O O O O Hf O Hf O O O Hf Hf Hf O O Hf O Hf O O O O O B Dy Dy O O O B O Dy O B O O Dy B O O O O O", "tags": "01010100010011000111100111110000001010000111001100110011100000001111001121211112211112222111111121111222212212222111221122211112121121122122112111111111111111111111", "positions_angstrom": [[1.491, 1.993, 8.809], [2.754, 3.816, 10.477], [9.067, 2.102, 5.304], [6.481, 9.241, 10.607], [9.126, 8.83, 7.461], [3.617, 7.762, 13.098], [10.117, 4.784, 8.185], [3.852, 3.66, 6.472], [1.049, 8.034, 7.528], [5.161, 8.818, 9.842], [8.272, 7.332, 5.461], [5.706, 0.946, 8.03], [7.232, 2.064, 9.883], [0.329, 10.174, 8.827], [5.2, 6.271, 7.087], [8.322, 10.027, 5.266], [3.523, 3.583, 8.033], [0.538, 1.008, 9.66], [2.382, 3.495, 12.031], [0.744, 3.532, 12.074], [9.143, 7.908, 12.58], [2.605, 4.09, 5.56], [10.39, 8.672, 8.464], [1.331, 0.66, 11.035], [10.462, 5.975, 11.777], [8.442, 2.241, 10.972], [7.525, 7.476, 12.644], [10.16, 4.476, 11.301], [1.323, 4.971, 5.935], [8.034, 4.657, 5.657], [4.728, 7.453, 6.081], [4.507, 6.543, 8.534], [7.152, 0.854, 8.782], [3.943, 8.838, 6.377], [2.962, 7.67, 10.389], [4.949, 4.838, 6.383], [10.354, 4.608, 9.718], [9.481, 3.463, 7.481], [6.614, 1.457, 5.585], [8.233, 0.871, 7.563], [0.058, 4.29, 5.195], [7.446, 9.956, 9.522], [8.922, -0.012, 14.635], [4.019, 7.946, 9.183], [1.112, 4.947, 7.563], [1.286, 8.006, 5.915], [9.702, 1.744, 10.09], [3.664, 1.452, 9.941], [4.82, 10.1, 5.95], [6.773, 6.34, 7.348], [5.81, 1.306, 14.276], [10.157, 7.909, 9.918], [9.26, 3.594, 5.864], [5.319, 1.043, 6.44], [2.883, 2.74, 9.245], [3.367, 9.908, 11.798], [2.938, 0.847, 11.275], [9.29, 6.03, 7.546], [9.034, 8.709, 5.837], [0.013, 8.662, 5.187], [8.076, 6.075, 6.464], [2.578, 8.879, 5.527], [1.52, 6.485, 5.438], [8.101, 0.973, 5.94], [7.118, 7.855, 11.123], [2.803, 8.381, 11.859], [10.352, 7.563, 11.517], [1.169, 8.342, 12.116], [3.565, 8.89, 7.956], [4.25, 2.17, 6.044], [6.21, 10.262, 11.796], [8.331, 1.397, 12.321], [6.825, 5.276, 22.785], [0.948, 8.627, 15.432], [4.113, 5.513, 22.885], [4.142, 0.299, 18.927], [7.052, 4.909, 17.039], [6.645, 9.641, 15.816], [0.072, 7.174, 19.754], [4.229, 1.61, 22.924], [8.137, 0.161, 22.927], [1.635, 2.365, 14.742], [6.981, 3.641, 19.541], [5.396, 6.02, 16.866], [3.015, 2.031, 12.384], [6.894, 7.203, 22.098], [1.33, 3.469, 21.315], [5.191, 7.226, 23.318], [-0.09, 3.393, 22.904], [4.855, 4.751, 15.567], [4.066, 5.292, 18.325], [1.78, 4.742, 14.968], [2.486, 6.703, 19.625], [0.289, 1.283, 18.479], [8.116, 1.356, 20.646], [4.208, 10.046, 17.13], [9.487, 8.983, 22.72], [2.823, 0.284, 14.861], [3.305, 3.324, 17.89], [9.421, 8.522, 17.684], [7.266, 1.83, 18.809], [7.953, 7.961, 23.491], [8.24, 6.086, 20.954], [9.103, 5.013, 22.478], [5.62, 1.86, 21.491], [7.187, 0.24, 13.45], [2.643, 2.019, 21.842], [4.823, 5.3, 21.07], [1.067, 10.101, 19.387], [2.258, 4.925, 22.322], [2.907, -0.098, 23.084], [8.412, 8.916, 21.009], [6.315, 3.781, 21.336], [3.51, 7.468, 17.64], [3.449, 9.864, 20.613], [10.05, 3.137, 18.309], [10.186, 6.673, 22.964], [4.102, 8.84, 22.554], [10.046, 7.21, 15.708], [8.588, 10.19, 16.634], [4.56, 3.56, 23.399], [5.421, -0.08, 23.044], [7.948, 3.2, 22.383], [6.134, 0.202, 19.385], [2.025, 3.922, 19.454], [8.684, 7.547, 19.398], [6.931, 6.821, 18.407], [9.314, 1.705, 22.261], [5.066, 2.082, 18.113], [0.135, 0.255, 22.872], [0.105, 0.517, 16.605], [5.406, 0.979, 16.145], [6.757, 0.02, 21.418], [0.366, 4.88, 18.559], [1.777, 4.133, 16.902], [2.806, 7.253, 22.78], [1.616, 0.123, 21.351], [7.274, 1.369, 16.793], [1.222, 6.73, 21.573], [5.727, 8.674, 21.151], [0.298, 1.723, 20.696], [0.002, 4.937, 20.796], [0.764, 8.699, 21.687], [3.668, 2.22, 15.995], [7.64, 5.673, 17.962], [3.289, 8.469, 15.397], [1.274, 8.243, 18.315], [2.934, 4.539, 13.13], [2.529, 1.565, 18.555], [8.909, 0.562, 18.461], [6.817, 8.316, 15.178], [8.087, 7.739, 15.575], [4.756, 5.866, 13.726], [8.928, 5.656, 18.383], [2.734, 1.645, 15.155], [0.067, 5.605, 14.684], [2.866, 6.342, 15.144], [0.573, 0.305, 14.541], [3.36, 6.478, 18.607], [8.7, 3.794, 11.439], [6.912, 8.618, 13.697], [6.86, 6.108, 13.072], [0.596, 6.43, 17.199], [5.565, 7.49, 15.406]]}, "notes_on_the_results": {"known_limit": "Where our DFT code holds a lanthanide's 4f shell in the core, it uses pslibrary's PAW files with an added f projector. That projector was set by agreement with VASP, so a repeat in VASP isn't wholly independent. "}, "run_times": ["melt and quench of 2 cells with the learned potential PET-MAD, 64 runs (164 atoms): 2,063 to 5,415 s each on 4 vCPUs (AMD EPYC, Intel Xeon).", "r²SCAN relaxation in our DFT code, 128 runs (164 atoms): 121 to 945 s each on 16 vCPUs (AMD EPYC, Intel Xeon).", "HSE06 single point in our DFT code, 4 runs (164 atoms): 488 to 1,310 s each on 16 vCPUs (AMD EPYC, Intel Xeon)."]}